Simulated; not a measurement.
{"formula": "CoCrSbO6", "space_group": "P4_2nm", "property": "band gap and magnetic moments under pressure", "method": {"name": "r²SCAN+U (U = 2.3 eV on Co and 1 eV on Cr), from cells of slightly less and more volume with the shape and atoms relaxed, at 0 K", "program": "dft", "known_error": "In our tests of r²SCAN on nine mostly stiff crystals without moments, the gap's dE/d ln V was on average 1.0 eV from the measured one and its dE/dP 7 meV per GPa, though a soft crystal's error per GPa can be many times that, and those tests say nothing of a magnet's slopes."}, "notes": ["The slopes leave out spin–orbit coupling, which can change them.", "The remaining notes are on the crystal's structure and ground state.", "r²SCAN+U can choose the wrong magnetic order, or give one to a crystal that really has none."], "caution": "Some of these results are doubtful; see the notes after them.", "structure": {"cell": {"a": 4.482, "c": 8.942}, "sites": [["Co", "2a", 0, 0, 0], ["Cr", "2a", 0, 0, 0.3331], ["Sb", "2a", 0, 0, 0.6657], ["O", "4c", 0.1886, 0.1886, 0.1666], ["O", "4c", 0.1995, 0.1995, 0.8372], ["O", "4c", 0.1979, 0.1979, 0.4956]], "relaxed_in": "r²SCAN+U (U = 2.3 eV on Co and 1 eV on Cr)", "starting_structure": "a calculated one from the Alexandria database"}, "values": {"gap_slope_with_pressure_meV_per_GPa": 2.5, "gap_slope_with_log_volume_eV": -0.54, "least_direct_gap_slope_with_log_volume_eV": -0.66, "log_moment_slope_with_log_volume": 1.95, "hydrostatic_bulk_modulus_GPa": 219}, "ground_state": {"method": "r²SCAN+U", "program": "dft", "energy_above_hull_meV_per_atom": 54, "band_gap_eV": 0.72, "band_gap_with_spin_orbit_eV": 0.72, "magnetic_order": "antiferromagnetic"}, "notes_on_the_results": {"notes": ["With 2% less and more volume (steps of 0.02 in ln V), and the shape and atoms relaxed, in the same magnetic order, the pressure changes by +4.59 and −4.18 GPa, which is a bulk modulus of 219 GPa. Each 1% of volume changes a by 0.39% and c by 0.22%.", "The r²SCAN+U gap changes by +9 meV when squeezed and by −13 meV when stretched, so dE/d ln V is −0.54 eV and dE/dP is 2.5 meV per GPa.", "The least direct gap changes by +11 meV when squeezed and by −15 meV when stretched, so its dE/d ln V is −0.66 eV and its dE/dP is 3.0 meV per GPa.", "The integral of the spin density's size, which is 0.35 μB per atom, changes by −4.20% when squeezed and by +3.61% when stretched, so d ln m/d ln V is 1.95.", "A slope of under 1 eV in the volume is within the method's error, so even its sign is unsure.", "The remaining notes are on the crystal's structure and ground state.", "In our tests on oxides of tetravalent or pentavalent Cr, so narrow a gap in r²SCAN with a U was typically a quarter of HSE06's. So it may be several times too narrow, though the only one that we could set against measurement was too wide."]}, "run_times": {"this_property": ["r²SCAN+U relaxation in a fixed cell, 5 runs (36 atoms, 144 k-points, spin-polarised): from 43 s (1 step) to 92 s (5 steps) on 16 vCPUs, summing to 5.5 min.", "r²SCAN+U single point with band energies, 3 runs (36 atoms, 144 k-points, bands at 40 k-points, spin-polarised): 61 to 74 s each on 16 vCPUs (Intel Xeon), summing to 3.5 min.", "Together these used 2.4 vCPU-hours."]}}